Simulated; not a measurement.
{"formula": "Hg4AsI5", "space_group": "Cmce", "property": "orbital make-up of the electronic states", "method": {"name": "r²SCAN+rVV10, with Löwdin's projections of the states", "program": "our DFT code", "known_error": "In our tests on 61 crystals, our DFT code and VASP agreed within 0.05 eV on a centre and 1 point on a share nine times in ten, but another choice of orbitals often changes a share by 10 to 60% of itself, and typically moves a centre by 0.1 eV, or by 0.3 for an early metal's d and 0.7 for a metal's p."}, "notes": ["Our DFT code projects the states on free atoms' orbitals, made orthogonal by Löwdin's method, and our own script averages over energy, so counts and shares are approximate.", "A shell's centre is the mean energy of the middle 80% of its filled states, over all its element's atoms, and its marks are the means around their 10% and 90% points. Its count includes its share of the bonds, so a formally empty shell has one too.", "Energies are from the valence-band top, and states are counted down to −17 eV. A shell may have gaps between its marks, so its centre is a mean and needn't be a level. Weight in a distant band can pull a mark far out, and the centre too.", "The shares of the highest filled and the lowest empty state are means over any states that are degenerate with them. Those within 0.3 eV can differ, since a flatter band nearby can outweigh that state.", "These states are calculated without spin–orbit coupling, which would split Hg 5d and I 5p.", "The remaining notes are on the crystal's structure and ground state.", "The gap of a halide in r²SCAN+rVV10 is typically 25 to 35% too narrow, by our tests.", "With spin–orbit coupling a gap in r²SCAN+rVV10 is usually too narrow, so it needn't be nearer the real one than the gap without."], "caution": "Some of these results are doubtful; see the notes after them.", "values": {"filled_shells": {"Hg 5d": {"electrons_per_atom": 9.9, "centre_eV": -6.29, "lower_mark_eV": -7.0, "upper_mark_eV": -5.7}, "As 4s": {"electrons_per_atom": 1.8, "centre_eV": -10.85, "lower_mark_eV": -12.0, "upper_mark_eV": -4.9}, "As 4p": {"electrons_per_atom": 3.9, "centre_eV": null, "lower_mark_eV": null, "upper_mark_eV": -0.6}, "I 5p": {"electrons_per_atom": 5.5, "centre_eV": -1.41, "lower_mark_eV": -3.8, "upper_mark_eV": -0.4}}, "shares_within_0.3_eV_of_the_valence_band_top_percent": {"I 5p": 81, "As 4p": 10, "Hg 5d": 4, "the rest": 6}, "shares_within_0.3_eV_of_the_conduction_band_bottom_percent": {"I 5p": 32, "As 4s": 10, "Hg 5d": 4, "As 4p": 1, "the rest": 53}, "shares_of_the_highest_filled_state_percent": {"I 5p": 78, "As 4p": 12, "Hg 5d": 4, "the rest": 5}, "shares_of_the_lowest_empty_state_percent": {"I 5p": 29, "As 4s": 11, "Hg 5d": 5, "As 4p": 1, "the rest": 55}}, "structure": {"cell": {"a": 11.957, "b": 12.147, "c": 19.919}, "sites": [["Hg", "8f", 0, 0.0565, 0.1704], ["Hg", "8f", 0, 0.2324, 0.3285], ["Hg", "16g", 0.1647, 0.1045, 0.6724], ["As", "8f", 0, 0.105, 0.7507], ["I", "8e", 0.25, 0.1427, 0.25], ["I", "8f", 0, 0.0715, 0.4192], ["I", "8f", 0, 0.2168, 0.0795], ["I", "16g", 0.178, 0.111, 0.9217]], "relaxed_in": "r²SCAN+rVV10", "starting_structure": "a calculated one from the Materials Project"}, "ground_state": {"method": "r²SCAN+rVV10", "program": "our DFT code", "energy_above_hull_meV_per_atom": 0, "magnetic_order": "none"}, "notes_on_the_results": {"notes": ["Part of As 4p lies far down, among the s bands, which pull its lower mark down to −7.1 eV, and can pull its centre too, which comes out at −2.85 eV, so neither is given as a value.", "The rest of the states lies in shells that aren't named, such as most elements' outer s, or in no orbital, as between the atoms. At the conduction-band bottom it is so large that the named shells are a poor description. Most metals' empty p shells aren't projected on, so their neighbours' counts and shares take in part of that weight.", "The remaining notes are on the crystal's structure and ground state.", "The ground state's band edges weren't searched for again with spin–orbit coupling, so its gap with that may be too wide."]}, "run_times": {"this_property": ["Our DFT code, r²SCAN+rVV10 single point with density of states (40 atoms, 3×3×3 k-mesh, 147-point k-mesh for the density of states): 5.7 min on 16 vCPUs (Intel Xeon)."]}}